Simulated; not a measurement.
{"formula": "NaCeCuCl6", "space_group": "C2/c", "property": "Bader charges", "method": {"name": "r²SCAN+rVV10, with Bader's analysis of the density", "program": "our DFT code", "known_error": "In our tests on over 100 crystals, our DFT code's and VASP's mean charges of an element differed by 0.01 e in the median, and by about 0.3 e at most, in perchlorates, where our DFT code's match a calculation with all the electrons."}, "notes": ["A Bader charge is not an oxidation state: in a salt it's usually smaller, and in an alloy it also counts how the atoms share the space.", "Our own script averages the atoms' charges, and gives any maximum of the density on a bond between two like atoms of a non-metal or metalloid to those atoms.", "Electrons between the atoms, as in an electride, count as an atom's unless the density has a maximum there.", "The remaining notes are on the crystal's structure and ground state.", "r²SCAN leaves the 4f electron of trivalent Ce at the Fermi level, which can make an insulator a metal. A partly filled 4f shell has several states in r²SCAN, and a calculation can end in one that is up to 0.1 eV per atom above the lowest. r²SCAN binds monovalent Cu in halides too weakly against divalent Cu and the metal, by 0.3 to 0.5 eV for each Cu atom in our tests against measurement. So it makes the real CuCl, CuBr and CuI unstable, and halides with less Cu too stable.", "Without a U, r²SCAN+rVV10 can turn an insulating oxide or halide with moments into a metal.", "r²SCAN+rVV10 can give a metal moments that are too large, or that the real one lacks, and can choose the wrong order."], "structure": {"cell": {"a": 6.741, "b": 11.125, "c": 12.174, "beta": 92.76}, "sites": [["Na", "4a", 0, 0, 0], ["Ce", "4e", 0, 0.3301, 0.25], ["Cu", "4e", 0, 0.6706, 0.25], ["Cl", "8f", 0.1428, 0.4791, 0.8704], ["Cl", "8f", 0.1577, 0.1793, 0.8626], ["Cl", "8f", 0.1825, 0.1679, 0.3783]], "relaxed_in": "r²SCAN+rVV10", "starting_structure": "a calculated one from the Alexandria database"}, "values": {"mean_charges_e": {"Na": 0.89, "Ce": 2.17, "Cu": 0.95, "Cl": -0.67}, "mean_basin_volumes_Å3": {"Na": 9.4, "Ce": 18.9, "Cu": 11.2, "Cl": 31.3}}, "ground_state": {"method": "r²SCAN+rVV10", "program": "our DFT code", "energy_above_hull_meV_per_atom": 70, "magnetic_order": "ferrimagnetic", "kind_of_order_is_decided_in_this_method": false}, "notes_on_the_results": {"notes": ["The remaining notes are on the crystal's structure and ground state.", "The crystal's relaxation began in space group P-31c with 18 atoms in the primitive cell, and didn't keep that symmetry.", "The ground state's Fermi level lies less than 0.1 eV above a gap of about 0.7 eV, with 2 electrons between them for every 18 atoms, and about 0.1 eV below a gap of about 0.8 eV, with 2 holes between them for every 18 atoms."]}, "run_times": {"this_property": ["Our DFT code, r²SCAN+rVV10 single point with Bader charges (36 atoms, 128 k-points, spin-polarised): 26 min on 16 vCPUs (Intel Xeon)."]}}